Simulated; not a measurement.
{"formula": "Sr2NiIr3Ga4", "space_group": "P-4m2", "property": "optical response and colour of a metal", "method": {"name": "r²SCAN", "program": "dft", "known_error": "In our tests on 21 metals, its reflectance near 633 nm missed the measured one by 4 percentage points in the median, but by 19 to 28 in copper, TiN and AuAl₂, and in an earlier test by 38 in VN."}, "notes": ["The spectrum is that of independent particles, without local fields or spin–orbit coupling. The free electrons' damping isn't calculated, but taken as 0.1 eV. The transitions between bands are smeared by 0.1 eV, and their lifetimes, which would smooth peaks and dips, are left out.", "A reflectance is a flat surface's at normal incidence, and the colour is that of its mirror reflection in daylight. They and ε are means over polarisations. The film is free-standing and has that mean ε, and the sunlight is AM1.5G. The sphere is far smaller than the wavelength, and a value for a range is a mean over photon energy.", "The lowest plasmon is taken as the first energy at which ε₁ rises through zero with an ε₂ under 2, or under 5 if that zero is sharp. The strongest peak of energy loss can lie far higher. Over 8 eV ε₁ often grazes zero, so the plasmon can be many eV wide, and another zero could have counted. Its energy hasn't been tested against measurement."], "values": {"unscreened_plasma_energy_of_free_electrons_eV": 3.6, "least_unscreened_plasma_energy_over_polarisations_eV": 3.07, "polarisation_of_plasmon_and_onset": "across c", "lowest_plasmon_eV": 13.59, "interband_onset_eV": null, "reflectance_percent": {"450 nm": 56, "550 nm": 58, "633 nm": 61, "650 nm": 61}, "permittivity_at_633_nm": {"ε1": -6.4, "ε2": 21}, "interband_ε2": {"0.5 eV": 64, "0.75 eV": 49, "1 eV": 43, "1.25 eV": 32, "1.5 eV": 27, "2 eV": 20, "3 eV": 11, "5 eV": 4.9}, "plasmonic_quality_−ε1/ε2_at_633_nm": 0.3, "colour_CIELAB": {"L*": 81, "a*": 2, "b*": 3, "C*": 3}, "sunlight_absorbed_by_an_opaque_piece_percent": 38, "daylight_through_a_10_nm_film_percent": 25, "width_of_hyperbolic_range_eV": 0.0, "absorption_of_a_small_sphere_in_water_um2_per_um3": {"400 to 700 nm": 18, "700 to 1350 nm": 4.8}, "mean_interband_ε2_from_800_to_2500_nm": 42}, "structure": {"cell": {"a": 4.255, "c": 10.319}, "sites": [["Sr", "2g", 0, 0.5, 0.2449], ["Ni", "1a", 0, 0, 0], ["Ir", "1b", 0.5, 0.5, 0], ["Ir", "2g", 0, 0.5, 0.6315], ["Ga", "1c", 0.5, 0.5, 0.5], ["Ga", "1d", 0, 0, 0.5], ["Ga", "2g", 0, 0.5, 0.8786]], "relaxed_in": "r²SCAN", "starting_structure": "a calculated one from the Alexandria database"}, "ground_state": {"method": "r²SCAN", "program": "dft", "energy_above_hull_meV_per_atom": 39, "magnetic_order": "none"}, "notes_on_the_results": {"notes": ["The free electrons' plasma energy is 3.60 eV (3.8 across c and 3.1 along c). The plasmon is given for light polarised across c, where the crystal conducts best. That polarisation's ε₁ first rises through zero at 5.56 eV, but with an ε₂ of 3.6 that is too damped to count as a plasmon. With such a loss a zero counts only if its width is under a fifth of its energy, and this one's width is 4.13 eV. The lowest zero that is sharp, or has little loss, is the plasmon at 13.59 eV.", "For light polarised across c, the ε₂ of the transitions between bands is already over 1 at 0.3 eV, the lowest energy that is looked at, so no onset is given. A clear window, in which it stays under 1 just above the plasmon, is looked for only where the plasmon lies under 5 eV.", "The absorption of a small sphere of it in water has no strong, clear peak between 0.5 and 5 eV, but rises to 77 μm² per μm³ by 5 eV. The sphere's plasmon needs ε₁ near −3.5 and a small ε₂.", "From 0.33 eV to 0.96 eV, ε₁ is negative for one polarisation and positive for another, and that is the widest of several such stretches. But to count as hyperbolic it has to be larger in size than ε₂ in both, and no such range is 0.05 eV wide. Within that stretch it comes nearest at 0.47 eV, where ε is −46 + 81i across c and 20 + 74i along c."]}, "run_times": {"this_property": ["r²SCAN single point with independent-particle optics (10 atoms, 294 k-points, 147-point k-mesh for the optics, 160 bands, k·p interpolation between the k-points): 1.9 min on 4 vCPUs (AMD EPYC)."]}}